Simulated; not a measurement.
{"formula": "K3MnRh3S8", "space_group": "R-3m", "property": "refractive index and optical absorption", "method": {"name": "r²SCAN by independent particles, moved to HSE06's gap, without excitons, local fields, phonons or spin–orbit coupling", "program": "dft", "known_error": "We have no test on magnets, and in our tests on 54 other crystals with direct gaps over 1.2 eV, it missed the refractive index measured below the gap by 3% on average."}, "notes": ["In a magnet one shift for all transitions is crude, and those within an ion's own shell, which colour many such crystals, are missing.", "The onsets share the error of HSE06's gap. In our tests on 44 magnetic insulators of 3d metals, HSE06 missed the measured gap, mostly an edge of absorption, by 0.7 eV on average, and was usually too wide.", "The remaining notes are on the crystal's structure and ground state.", "r²SCAN can choose the wrong magnetic order, or give one to a crystal that really has none."], "caution": "Some of these results are doubtful; see the notes after them.", "structure": {"cell": {"a": 7.171, "c": 21.316}, "sites": [["K", "9d", 0.5, 0, 0.5], ["Mn", "3a", 0, 0, 0], ["Rh", "9e", 0.5, 0, 0], ["S", "6c", 0, 0, 0.2773], ["S", "18h", 0.1668, 0.8332, 0.0568]], "relaxed_in": "r²SCAN", "starting_structure": "a calculated one from the Alexandria database"}, "values": {"refractive_index_at_long_wavelengths": 2.95, "electronic_permittivity": 8.71, "refractive_index_at_589_nm": 3.38, "refractive_index_at_589_nm_by_polarisation": {"across c": 3.72, "along c": 2.59}, "birefringence_at_long_wavelengths": 0.677, "birefringence_at_589_nm": 1.325, "abbe_number": null, "onset_of_direct_absorption_at_1_per_μm_eV": 1.45, "onset_above_band_gap_eV": 0.16, "onset_of_direct_absorption_at_10_per_μm_eV": 1.77, "direct_absorption_at_589_nm_per_μm": 11, "efficiency_of_an_ideal_solar_cell_0.5_μm_thick_by_direct_absorption_percent": 28.9}, "ground_state": {"method": "r²SCAN", "program": "dft", "energy_above_hull_meV_per_atom": 9, "magnetic_order": "antiferromagnetic"}, "notes_on_the_results": {"notes": ["Every transition is moved up by 0.59 eV, which makes the least direct gap 1.33 eV, as in HSE06. The band gap in HSE06 is 1.29 eV, and without phonons nothing is absorbed between the two.", "The transition across r²SCAN's least direct gap is weak: its Kane energy 2|p|²/m is 0.06 eV, as a mean over polarisations (0.01 across c and 0.15 along c). That is summed over the 2 transitions within about 0.03 eV of the lowest. The first transition at that point whose mean Kane energy is 1 eV or more lies 0.80 eV higher.", "Some polarisation reaches 1 per μm at 1.37 eV, and at 1.65 eV all of them do, a spread of 0.28 eV. By axis, it is first reached at 1.45 eV across c and 1.38 eV along c.", "Up to 8 eV, the mean ε₂, smoothed by 0.1 eV, has peaks of 12 at 3.6 eV and 6.3 at 5.2 eV.", "Light of 589 nm lies above the direct gap, so the index there is the real part of a complex one, which we haven't tested and which can change fast with the wavelength. The mean index rises by 0.0126 from 656 to 486 nm, for an Abbe number of 188.7, which doesn't count, since the crystal absorbs at or near those wavelengths.", "Sunlight (AM1.5G) offers 36.2 mA/cm² above the band gap of 1.29 eV, of which a film 500 nm thick on a mirror, with no reflection at its front, absorbs 31.9. With only the radiative loss of a perfect absorber with that gap, a film's efficiency would be 28.9%.", "The order of its spins splits polarisations that the given structure makes alike, so the spread of the onsets is unsure, and the birefringence may owe something to that order.", "The remaining notes are on the crystal's structure and ground state.", "A non-collinear magnetic order, of which none was calculated, is likely to be lower.", "Without a U, the gap in r²SCAN of a compound with moments on an open d shell can be several times too narrow."]}, "run_times": {"this_property": ["HSE06 single point with band energies (30 atoms, 12 k-points, bands at 7 k-points, spin-polarised): 6.2 min on 16 vCPUs (Intel Xeon).", "r²SCAN single point with independent-particle optics (30 atoms, 64 k-points, 301 bands, k·p interpolation between the k-points, spin-polarised): 4.6 min on 16 vCPUs (Intel Xeon).", "r²SCAN single point with independent-particle optics (30 atoms, 64 k-points, 1 k-point for the optics, 83 empty bands, spin-polarised): 86 s on 16 vCPUs (Intel Xeon).", "Together these used 3.3 vCPU-hours."]}}